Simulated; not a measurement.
{"formula": "SrH2BrF8", "space_group": "P-1", "property": "effective masses", "method": {"name": "r²SCAN without spin–orbit coupling or phonons, as the bare bands' conductivity masses, averaged over each edge's carriers at 300 K", "program": "The DFT code and BoltzTraP2 26.3.1"}, "notes": ["A carrier's mass is the harmonic mean over directions.", "The distance to the next band is the least at one k-point, among the states within 0.1 eV of the edge.", "The moments are held in their order, which a real crystal may have lost at 300 K. Another order, even of nearly the same energy, can halve or double a heavy mass.", "Values are capped at 50 mₑ. A heavier mass is only rough, and the interpolation's noise can make it far too light.", "The remaining notes are on the crystal's structure and ground state.", "r²SCAN can choose the wrong magnetic order, or give one to a crystal that really has none."], "caution": "Some of these results are doubtful; see the notes after them.", "structure": {"cell": {"a": 4.342, "b": 5.907, "c": 6.728, "alpha": 77.71, "beta": 96.63, "gamma": 106.53}, "sites": [["Sr", "1a", 0, 0, 0], ["H", "2i", 0.3169, 0.6341, 0.8861], ["Br", "1g", 0, -0.5, 0.5], ["F", "2i", 0.2376, 0.3576, 0.3796], ["F", "2i", 0.2178, 0.4306, 0.8677], ["F", "2i", 0.2212, 0.8082, 0.3722], ["F", "2i", 0.3947, 0.825, 0.8923]], "relaxed_in": "r²SCAN", "starting_structure": "a calculated one from the Alexandria database"}, "values": {"electron_mass_mₑ": 37, "electron_masses_by_direction_mₑ": {"along [101]": 14, "at 15° from [1−10]": "over 50", "at 22° from [11−1]": "over 50"}, "electron_density_of_states_mass_mₑ": 19, "effective_density_of_conduction_states_at_300_K_per_cm3": 2.2e+21, "distance_to_the_next_conduction_band_of_its_spin_eV": 3.46, "hole_mass_mₑ": "over 50", "hole_masses_by_direction_mₑ": {"at 8° from [101]": 44, "at 25° from a": "over 50", "at 11° from the normal to the ac plane": "over 50"}, "hole_density_of_states_mass_mₑ": 23, "effective_density_of_valence_states_at_300_K_per_cm3": 2.7e+21, "distance_to_the_next_valence_band_of_its_spin_eV": 0.58}, "ground_state": {"method": "r²SCAN", "program": "dft", "energy_above_hull_meV_per_atom": 95, "magnetic_order": "antiferromagnetic"}, "notes_on_the_results": {"notes": ["Electrons: 13.5 mₑ along [101], 250 at 15° from [1−10] and 430 at 22° from [11−1], with a harmonic mean of 37.3. Their density-of-states mass, with all bands and valleys, is 19.4 mₑ. At the edge's own wavevector, the next band of its spin lies 3.56 eV higher. Among the states within 0.1 eV of the edge, that vertical distance falls to about 3.46 eV.", "Holes: 44.2 mₑ at 8° from [101], 210 at 25° from a and 390 at 11° from the normal to the ac plane, with a harmonic mean of 100. Their density-of-states mass, with all bands and valleys, is 22.8 mₑ. At the edge's own wavevector, the next band of its spin lies 0.65 eV lower. Among the states within 0.1 eV of the edge, that vertical distance falls to about 0.58 eV.", "The gap of these bands, 1.00 eV, is well under HSE06's, 2.21, so their edges may be other states than the real ones, or have other shapes.", "The magnetic cell is twice as large as the crystal's primitive cell. That folds the bands, so the next band can be the same one, brought from another wavevector.", "The remaining notes are on the crystal's structure and ground state.", "Where a spin is spread over several atoms, as here, the gap in r²SCAN was typically about half of HSE06's in our tests."], "on_the_method": {"known_error": "We have no test on magnets or on bands as narrow as its electrons' and holes', whose masses depend strongly on the functional, and whose real carriers often hop as small polarons."}}, "run_times": {"this_property": ["r²SCAN single point with band energies, 4 runs (24 atoms, 147 k-points, spin-polarised): from 27 s (bands at 40 k-points) to 4.1 min (bands at 320 k-points) on 16 vCPUs (Intel Xeon), summing to 6.4 min.", "BoltzTraP2, band interpolation and Boltzmann transport (24 atoms, 4 bands, 91 irreducible k-points): 2 s on 4 vCPUs (Intel Xeon).", "Together these used 1.7 vCPU-hours."]}}